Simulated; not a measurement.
{"formula": "Ba2Cd(HPO4)2(H2PO4)2", "space_group": "P2_1/c", "property": "effective masses", "method": {"name": "r²SCAN without spin–orbit coupling or phonons, as the bare bands' conductivity masses, averaged over each edge's carriers at 300 K", "program": "The DFT code and BoltzTraP2 26.3.1", "known_error": "We have no test on bands as narrow as its holes', whose masses depend strongly on the functional, and whose real carriers often hop as small polarons, while in our tests the electrons' masses of 12 semiconductors were 8% off HSE06's."}, "notes": ["A carrier's mass is the harmonic mean over directions.", "The distance to the next band is the least at one k-point, among the states within 0.1 eV of the edge.", "The remaining notes are on the crystal's structure and ground state.", "The gap in r²SCAN is typically 20 to 30% too narrow, by our tests."], "values": {"electron_mass_mₑ": 0.6, "electron_masses_by_direction_mₑ": {"at 22° from a": 0.55, "at 7° from [101]": 0.62, "along b": 0.63}, "electron_density_of_states_mass_mₑ": 0.58, "effective_density_of_conduction_states_at_300_K_per_cm3": 1.1e+19, "conduction_bottom_at": "Γ", "distance_to_the_next_conduction_band_eV": 0.53, "hole_mass_mₑ": 7.3, "hole_masses_by_direction_mₑ": {"at 3° from a": 2.9, "at 3° from the normal to the ab plane": 26, "along b": 44}, "hole_density_of_states_mass_mₑ": 7.8, "effective_density_of_valence_states_at_300_K_per_cm3": 5.5e+20, "valence_top_at": "Γ", "distance_to_the_next_valence_band_eV": 0.0}, "structure": {"cell": {"a": 5.448, "b": 10.17, "c": 12.327, "beta": 100.22}, "sites": [["Ba", "4e", 0.1375, 0.154, 0.3227], ["Cd", "2a", 0, 0, 0], ["H", "4e", 0.2965, 0.5355, 0.066], ["H", "4e", 0.3807, 0.6748, 0.7563], ["H", "4e", 0.4321, 0.1814, 0.0608], ["P", "4e", 0.2372, 0.6971, 0.9472], ["P", "4e", 0.4148, 0.0093, 0.8013], ["O", "4e", 0.0737, 0.7247, 0.5106], ["O", "4e", 0.1614, 0.6967, 0.8233], ["O", "4e", 0.1758, 0.011, 0.8483], ["O", "4e", 0.2405, 0.5482, 0.9835], ["O", "4e", 0.3617, 0.0563, 0.1245], ["O", "4e", 0.3764, 0.5583, 0.1887], ["O", "4e", 0.4784, 0.1596, 0.785], ["O", "4e", 0.4798, 0.239, 0.5196]], "relaxed_in": "r²SCAN", "starting_structure": "a measured one from the Crystallography Open Database"}, "ground_state": {"method": "r²SCAN", "program": "dft", "energy_above_hull_meV_per_atom": 0, "magnetic_order": "none"}, "run_times": {"this_property": ["r²SCAN single point with band energies, 6 runs (58 atoms, 16 k-points): from 13 s (bands at 12 k-points) to 94 s (bands at 320 k-points) on 16 vCPUs (AMD EPYC), summing to 6.0 min.", "BoltzTraP2, band interpolation and Boltzmann transport (58 atoms, 13 bands, 328 irreducible k-points): 11 s on 4 vCPUs (AMD EPYC).", "Together these used 97 vCPU-minutes."]}}